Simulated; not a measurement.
{"property": "core-level binding energies and their shifts (XPS)", "surface": "amorphous SiO₂ with 4.1 Si–CH₃ per nm²", "species": "MeSO3H (methanesulfonic acid), adsorbed whole. No atom of it is within bonding distance of the surface. It donates 1 hydrogen bond.", "structure_from": "r²SCAN+rVV10 in our DFT code relaxed it, after a search with a learned potential. It's the lowest structure found in which the adsorbate stays whole, and its reactions, which may lead lower, weren't searched for. In that functional it lies at -0.77 eV from the clean slab and the free adsorbate.", "series": ["Core levels after adsorption of MeSO3H on the metals, nitrides and oxides that meet in selective deposition, changing the surface", "Core levels after adsorption of MeSO3H on amorphous SiO₂, changing how the surface is ended"], "slab": "The slab was cut from a glass that the learned potential PET-MAD-S 1.6 quenched from the melt, and that r²SCAN+rVV10 relaxed to zero stress. Its lower part is held, and the cut bonds there are capped with H or OH. That potential chose which silanols to condense, and annealed the top, and r²SCAN+rVV10 then chose among several forms. CH₃ took the place of every silanol's OH, and one Si bears two. Here its cell has 57 O, 29 Si, 28 H, 7 C and S in all, on 1.45 nm², which makes 0.69 of the added species per nm². This is one patch of 1.5 nm² of one glass, whose sites differ from each other and from other patches'. It has strained small rings, and hollows about 5 Å deep. Its CH₃ are crowded, so taking one off can also release strain.", "definition": "A binding energy is the energy that takes one electron out of that atom's core shell, with the other electrons relaxed and the nuclei held, as in the main line of an X-ray photoelectron spectrum (XPS). It counts from the clean face's vacuum level, with the substrate's own lines held where they are on the clean face, as spectra are aligned in practice. A measured spectrum counts from the sample's Fermi level, and so lies several eV lower, so it's the distances between the lines here, the substrate's included, that compare with one. A shift is this line less the other, so that a positive one is a higher binding energy. Its initial-state part is the change in the depth of the shell's Kohn–Sham level without a hole, and its final-state part is the rest, which is negative where the hole is better screened. Satellites, multiplets and vibrations are left out.", "method": "Plane-wave PAW DFT in VASP 6.6.1, in r²SCAN, HSE06 and PBEsol, all on that one structure, with a cutoff of 450 eV, real-space projectors, Gaussian smearing of 0.05 eV, the Γ point, and the Coulomb kernel cut off across the vacuum. The PAW files are O, Si_GW, H, C and S_GW. Each energy is the difference of two self-consistent total energies, with and without the hole (ΔSCF). The hole is spherical and has no spin, and the rest of the core is frozen. The runs have no spin. The electron leaves the slab. Our own classical correction turns the thin slab, with a hole in every cell, into a thick solid with one hole. It treats the hole as a charge in a layered dielectric (after Komsa and Pasquarello, Phys. Rev. Lett. 110, 095505, 2013), whose permittivity is the slab's own answer to a field in r²SCAN. With a hole the bands' fillings are held, with few or no empty bands, so VASP's warnings of too few bands and of their order are expected. The energy is minimised until a step gains under 3 meV, or for at most 16 steps (twice, if those still gain over 30), in PBEsol from the ground state's orbitals, and then in each other functional from the last one's. That aims at the state which grows out of the ground state, though where the hole pulls an empty level down, electrons can drift into it. Charges are Bader's, from critic2, and count the hole's own. They're only a rough guide to a shift, since a hole makes its atom's basin swell, and the border between two atoms of one element moves easily. So a species' gain of Bader electrons overstates what the hole draws from the slab, most of all where its atom is bonded to the surface. A bond here is a distance within about 0.4 Å of the sum of two covalent radii.", "scale": "The calculation gives only differences, so each functional is made to match one measured line of each element, which no shift depends on: S 2p3/2 at 170.2 eV in H2S gas (as given by Jolly, 1980); O 1s at 539.9 eV in H2O gas (as given by Ozaki et al., 2016); C 1s at 290.84 eV in CH4 gas (as given by Wang and Chong, 2025); Si 2p3/2 at 107.1 eV in SiH4 gas (our estimate from the 107.3 eV that Ozaki et al., 2016 give for Si 2p, which we take for the doublet's centre).", "known_errors": "Our lab check was on OH, water and small molecules on oxides, half of them on TiO₂. r²SCAN missed 14 measured shifts between two lines of one element in one sample by 0.30 eV on average, or 11% of their mean size (HSE06 by 0.31 eV and PBEsol by 0.29 eV), and by 1.1 at most, and had the right sign in 14 of the 14 of 0.2 eV or more. It missed 4 distances between lines of unlike elements by 0.34 eV on average, or 0.16% (HSE06 by 0.26 eV and PBEsol by 0.53 eV), and by 0.5 at most. That met our own marks. It had no case like this one, with such a species on this sort of substrate, so these values' errors may be larger. On the molecules by which we chose the PAW files, r²SCAN's shifts differed on average from those of all-electron PySCF, whose whole core relaxes, by 0.29 eV for S (6%; 6 molecules; 0.05 eV in the final-state part alone), 0.03 eV for O (2%; 8 molecules; 0.05 eV in the final-state part alone), 0.05 eV for C (1%; 10 molecules; 0.03 eV in the final-state part alone) and 0.18 eV for Si (7%; 6 molecules; 0.11 eV in the final-state part alone). In tests on a few insulators and semiconductors, a line moved by 0.03 eV on average and 0.16 at most with the holes twice as far apart, at the same coverage (21 holes, in PBEsol); by 0.03 eV on average and 0.10 at most with a thicker slab (9 holes, in PBEsol); by 0.01 eV on average and 0.08 at most with a finer k-mesh (15 holes, in PBEsol); by 0.03 eV on average and 0.13 at most with a cutoff of 600 eV and exact projectors (9 holes, in r²SCAN). Between our thin slabs of one compound, the distance of the substrate's own lines from each other varies by up to about 0.4 eV (0.7 in SrTiO₃). No shift of a surface species from a free molecule was checked against measurements, and such a one also has the error of the face's vacuum level. The lines are for this coverage, and include the field of the species in the other cells. In three PBEsol tests outside metals, a quarter of the coverage moved a line by 0.14 to 0.37 eV, or 14 to 27% of the species' change to the vacuum level. A line also depends on its structure: bonds 0.02 Å shorter moved one molecule's Hf 4f by 0.22 eV.", "substrate": {"about": "Its own lines are of a hole on one atom near the clean slab's middle, which is only 5 Å under its outermost atoms, moved by their initial-state shifts to the mean of that element's atoms there.", "binding_energy_eV": {"Si 2p3/2": {"r²SCAN": 108.09, "HSE06": 108.1, "PBEsol": 107.83}, "O 1s": {"r²SCAN": 537.34, "HSE06": 537.28, "PBEsol": 537.31}}, "standard_deviation_of_those_atoms'_levels_in_r²SCAN_eV": {"Si": 0.22, "O": 0.18}, "electronic_permittivity_in_the_slab's_middle_in_r²SCAN": 2.3, "change_of_the_vacuum_level_from_the_clean_face's_in_r²SCAN_eV": 0.47}, "lines": [{"line": "S 2p3/2", "atom": "S1", "which_is": "S in MeSO3H (which has no bond to the surface), bonded to 3 O and C", "atoms_like_it_with_itself": 1, "bond_lengths_ang": {"O": [1.43, 1.44, 1.58], "C": [1.77]}, "height_over_the_clean_face's_outermost_heavy_atom_ang": -1.0, "binding_energy_eV": {"r²SCAN": 173.26, "HSE06": 173.45, "PBEsol": 172.88}, "shifts": [{"from": "free MeSO3H's S bonded to 3 O and C", "eV": {"r²SCAN": -1.61, "HSE06": -1.62, "PBEsol": -1.67}, "initial-state_part_in_r²SCAN_eV": -0.63, "final-state_part_in_r²SCAN_eV": -0.98}], "in_r²SCAN": {"bader_charge_without_and_with_the_hole_e": [3.17, 2.34], "species'_gain_of_bader_electrons_with_the_hole": 0.08, "correction_for_the_hole's_images_already_included_eV": 2.23}}, {"line": "O 1s", "atom": "O2", "which_is": "O in MeSO3H (which has no bond to the surface), bonded to H and S", "atoms_like_it_with_itself": 1, "bond_lengths_ang": {"H": [0.98], "S": [1.58]}, "hydrogen_bonds": ["donated to O, 1.82 Å from the H"], "height_over_the_clean_face's_outermost_heavy_atom_ang": -1.4, "binding_energy_eV": {"r²SCAN": 538.29, "HSE06": 538.29, "PBEsol": 538.18}, "shifts": [{"from": "the substrate's own line", "eV": {"r²SCAN": 0.96, "HSE06": 1.01, "PBEsol": 0.87}, "initial-state_part_in_r²SCAN_eV": 0.76, "final-state_part_in_r²SCAN_eV": 0.2}, {"from": "free MeSO3H's O bonded to H and S", "eV": {"r²SCAN": -2.01, "HSE06": -2.02, "PBEsol": -2.07}, "initial-state_part_in_r²SCAN_eV": -0.89, "final-state_part_in_r²SCAN_eV": -1.12}], "in_r²SCAN": {"bader_charge_without_and_with_the_hole_e": [-1.31, null], "species'_gain_of_bader_electrons_with_the_hole": 0.1, "correction_for_the_hole's_images_already_included_eV": 2.21}}, {"line": "C 1s", "atom": "C3", "which_is": "C in MeSO3H (which has no bond to the surface), bonded to 3 H and S", "atoms_like_it_with_itself": 1, "bond_lengths_ang": {"H": [1.09, 1.09, 1.09], "S": [1.77]}, "height_over_the_clean_face's_outermost_heavy_atom_ang": -2.3, "binding_energy_eV": {"r²SCAN": 290.19, "HSE06": 290.25, "PBEsol": 290.09}, "shifts": [{"from": "free MeSO3H's C bonded to 3 H and S", "eV": {"r²SCAN": -1.95, "HSE06": -1.95, "PBEsol": -2.01}, "initial-state_part_in_r²SCAN_eV": -0.85, "final-state_part_in_r²SCAN_eV": -1.1}], "in_r²SCAN": {"bader_charge_without_and_with_the_hole_e": [-0.2, -1.25], "species'_gain_of_bader_electrons_with_the_hole": 0.08, "correction_for_the_hole's_images_already_included_eV": 2.17}}, {"line": "O 1s", "atom": "O4", "which_is": "O in MeSO3H (which has no bond to the surface), bonded to S", "atoms_like_it_with_itself": 2, "bond_lengths_ang": {"S": [1.43]}, "height_over_the_clean_face's_outermost_heavy_atom_ang": -1.1, "binding_energy_eV": {"r²SCAN": 536.79, "HSE06": 536.78, "PBEsol": 536.81}, "shifts": [{"from": "the substrate's own line", "eV": {"r²SCAN": -0.54, "HSE06": -0.5, "PBEsol": -0.5}, "initial-state_part_in_r²SCAN_eV": -0.67, "final-state_part_in_r²SCAN_eV": 0.13}, {"from": "free MeSO3H's O bonded to S", "eV": {"r²SCAN": -1.65, "HSE06": -1.67, "PBEsol": -1.71}, "initial-state_part_in_r²SCAN_eV": -0.69, "final-state_part_in_r²SCAN_eV": -0.96}], "in_r²SCAN": {"bader_charge_without_and_with_the_hole_e": [-1.33, -0.73], "species'_gain_of_bader_electrons_with_the_hole": 0.08, "range_of_the_like_atoms'_initial-state_shifts_from_this_one_eV": [0.0, 0.05], "correction_for_the_hole's_images_already_included_eV": 2.23}}], "agreement_of_the_functionals": {"shifts_whose_sign_they_agree_on": 6, "shifts_whose_sign_they_disagree_on": 0, "their_mean_span": "0.07 eV, or 5% of the shifts' mean size"}, "clean_face's_top_atoms'_binding_energies_in_r²SCAN_eV": ["C bonded to 3 H and Si, 0.7 Å deep: 289.31", "O bonded to 2 Si, 1.6 Å deep: 537.11"], "structure": {"about": "In Å, with z along the outward normal. The atoms with lines are numbered, and the rest of the species and the slab's nearest atoms follow.", "cell_ang": [[12.048, 0.0, 0.0], [-0.184, 12.041, 0.0], [0.0, 0.0, 22.0]], "atoms": ["S1 0.00 0.00 0.00", "O2 0.25 -1.51 -0.40", "C3 0.82 0.90 -1.28", "O4 -1.41 0.17 -0.11", "O 0.66 0.29 1.24", "H 1.89 0.74 -1.19", "H 0.57 1.96 -1.14", "H 0.46 0.56 -2.24", "H 1.17 -1.81 -0.25", "O 2.81 -2.57 -0.45", "H 2.88 -0.16 1.22", "H 2.98 2.06 0.28", "O 3.68 -0.57 -1.85", "O -1.78 1.35 -2.82", "H -3.50 1.22 0.58", "O 1.32 -4.58 -0.47", "O -1.44 -1.31 -3.22", "O -1.46 3.92 -1.61", "Si 4.02 -1.47 -0.49", "O -0.46 -3.67 -2.19", "Si 2.77 -4.10 -1.00", "H -2.63 2.57 1.28", "Si -2.15 0.06 -3.76", "H -3.00 -2.48 0.32", "C -3.61 2.25 0.91", "C 3.76 2.82 0.38", "O 0.94 0.47 -5.43", "O 0.72 3.77 -3.82", "C 3.88 -0.57 1.09", "Si -2.26 2.90 -2.61", "H -4.23 -1.46 1.05", "H 3.29 3.79 0.20", "Si 4.17 -0.87 -3.39"]}, "run_times": ["the ground state of a slab in VASP, in PBEsol and then r²SCAN and then HSE06, with its answer to a field (122 atoms): 996 s on 16 vCPUs (Intel Xeon).", "a core hole of a slab in VASP, in PBEsol and then r²SCAN and then HSE06, 4 runs (122 atoms): 467 to 678 s each on 16 vCPUs (AMD EPYC, Intel Xeon)."]}